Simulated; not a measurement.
{"formula": "La4SiTeSe2", "space_group": "P2/m", "property": "electric field gradients and quadrupole couplings", "method": {"name": "r²SCAN+rVV10", "program": "dft", "known_error": "In our tests on 74 crystals, 83 quadrupole couplings of various elements lay typically 10% from the measured ones, and within 25% four times in five, though small ones can be far off."}, "notes": ["The gradients are for atoms at rest. Vzz is the tensor's principal value of largest size. A coupling is the size of eQVzz/h, for the isotope's tabulated quadrupole moment Q (Stone, IAEA, INDC(NDS)-0833, 2021). A site's number counts its element's sites in the structure's order.", "Spin–orbit coupling is left out, which can move the gradients at and beside Te. In our tests it moved some heavy elements' by next to nothing, and Bi's in Bi₂Se₃ by over half."], "caution": "Some of these results are doubtful; see the notes after them.", "values": {"sites": {"La1": {"Vzz_1e21_V_per_m2": -3.38, "asymmetry": 0.01, "Vzz_axis": "along its bonds to Se and Si", "isotope": "139La", "quadrupole_coupling_size_MHz": 16.9, "highest_NQR_line_MHz": 3.61}, "La2": {"Vzz_1e21_V_per_m2": 3.82, "asymmetry": 0.3, "Vzz_axis": "along its bonds to Se and Te", "isotope": "139La", "quadrupole_coupling_size_MHz": 19.0, "highest_NQR_line_MHz": 4.04}, "Si": {"Vzz_1e21_V_per_m2": 0.24, "asymmetry": 0.91}, "Te": {"Vzz_1e21_V_per_m2": -2.65, "asymmetry": 0.79}, "Se1": {"Vzz_1e21_V_per_m2": -1.94, "asymmetry": 0.35}, "Se2": {"Vzz_1e21_V_per_m2": -2.02, "asymmetry": 0.79}}}, "structure": {"cell": {"a": 7.571, "b": 4.389, "c": 7.712, "beta": 109.33}, "sites": [["La", "2m", 0.256, 0, 0.7691], ["La", "2n", 0.2462, 0.5, 0.2351], ["Si", "1a", 0, 0, 0], ["Te", "1f", 0, 0.5, 0.5], ["Se", "1e", 0.5, 0.5, 0], ["Se", "1g", 0.5, 0, 0.5]], "relaxed_in": "r²SCAN+rVV10", "starting_structure": "a calculated one from the Alexandria database"}, "ground_state": {"method": "r²SCAN+rVV10", "program": "dft", "energy_above_hull_meV_per_atom": 28, "magnetic_order": "none"}, "notes_on_the_results": {"notes": ["At Si, Te, Se1 and Se2, a coarser mesh of k-points may change the gradient by up to a quarter, or by 0.04 × 10²¹ V/m² where it is small.", "Where the asymmetry is near 1, Vzz's sign and axis say little."]}, "run_times": {"this_property": ["r²SCAN+rVV10 single point with electric field gradients, 2 runs (8 atoms): 23 s (840 k-points) and 50 s (1,760 k-points) on 16 vCPUs (AMD EPYC)."]}}